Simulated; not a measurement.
{"formula": "SrPt3Ga6", "space_group": "P2_1/m", "property": "plasma frequency and Fermi velocity", "method": {"name": "r²SCAN", "program": "The DFT code and BoltzTraP2 26.3.1", "known_error": "In our tests on 28 metals, its plasma frequencies missed the measured ones by 13% in the median and were mostly too high, most of all in the magnets Fe and FeSn, at 1.7 and 2.6 times the measured."}, "notes": ["BoltzTraP2 interpolated the bands from 3165 irreducible k-points. The sums over the Fermi surface are at 300 K, without spin–orbit coupling. The plasma frequency is Drude's, unscreened. All electrons are taken to have one mean free path λ, which isn't calculated. Correlations that make electrons heavier are left out."], "values": {"plasma_frequency_eV": 3.97, "rms_fermi_velocity_1e5_m_per_s": 5.38, "resistivity_times_mean_free_path_1e-16_ohm_m2": 17.9, "lowest_plasma_frequency_eV": 2.77, "highest_plasma_frequency_eV": 5.26, "resistivity_times_mean_free_path_along_best_axis_1e-16_ohm_m2": 10.5, "resistivity_times_mean_free_path_along_worst_axis_1e-16_ohm_m2": 33.1}, "structure": {"cell": {"a": 9.484, "b": 4.201, "c": 9.685, "beta": 97.47}, "sites": [["Sr", "2e", 0.215, 0.25, 0.08], ["Pt", "2e", 0.3486, 0.25, 0.4806], ["Pt", "2e", 0.6437, 0.25, 0.1376], ["Pt", "2e", 0.982, 0.25, 0.6995], ["Ga", "2e", 0.0817, 0.25, 0.4551], ["Ga", "2e", 0.258, 0.25, 0.7187], ["Ga", "2e", 0.5202, 0.25, 0.8901], ["Ga", "2e", 0.5695, 0.25, 0.371], ["Ga", "2e", 0.706, 0.25, 0.6656], ["Ga", "2e", 0.9105, 0.25, 0.1849]], "relaxed_in": "r²SCAN", "starting_structure": "a calculated one from the Alexandria database"}, "ground_state": {"method": "r²SCAN", "program": "dft", "energy_above_hull_meV_per_atom": 48, "magnetic_order": "none"}, "notes_on_the_results": {"notes": ["The plasma frequency is 5.26 eV along b, 3.45 at 18° from [101] and 2.77 at 17° from [10−1], with a root mean square of 3.97. On their own k-mesh, these sums have 0.40 states per eV and atom at the Fermi level.", "The resistivity times λ is 10.5 × 10⁻¹⁶ Ω m² along b, 24.0 at 21° from the normal to the bc plane and 33.1 at 20° from [10−1], with a harmonic mean of 17.9."]}, "run_times": {"this_property": ["r²SCAN single point with band energies, 13 runs (20 atoms, 120 k-points): from 43 s (bands at 64 k-points) to 3.2 min (bands at 792 k-points) on 16 vCPUs (Intel Xeon), summing to 27 min.", "BoltzTraP2, band interpolation and Boltzmann transport, 4 runs (20 atoms, 9 bands): from 4 s (64 irreducible k-points) to 10 s (1,140 irreducible k-points) on 4 vCPUs (AMD EPYC), summing to 25 s.", "BoltzTraP2, band interpolation and Boltzmann transport (20 atoms, 9 bands, 3,165 irreducible k-points): 24 s on 32 vCPUs (AMD EPYC).", "Together these used 7.5 vCPU-hours."]}}